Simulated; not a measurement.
{"formula": "K2NaV3F12", "space_group": "R-3", "property": "effective masses", "method": {"name": "r²SCAN+U without spin–orbit coupling or phonons, as the bare bands' conductivity masses, averaged over each edge's carriers at 300 K", "program": "The DFT code and BoltzTraP2 26.3.1"}, "notes": ["A carrier's mass is the harmonic mean over directions.", "The distance to the next band is the least at one k-point, among the states within 0.1 eV of the edge.", "A density-of-states mass is that of one band with both spins which would hold as many carriers.", "The moments are held in their order, which a real crystal may have lost at 300 K. Another order, even of nearly the same energy, can halve or double a heavy mass.", "Values are capped at 50 mₑ. A heavier mass is only rough, and the interpolation's noise can make it far too light.", "These masses can depend strongly on the U, and with the same U two codes differed by a quarter in one of our tests. Real carriers in such a crystal may hop as small polarons, which are left out.", "Coordinates of k are in the reciprocal axes of the conventional cell.", "The remaining notes are on the crystal's structure and ground state.", "In our tests on five chlorides and bromides, the gap in r²SCAN with a U was up to 1.5 eV too narrow. We have tested no fluoride, whose gap may be several eV too narrow.", "r²SCAN+U can choose the wrong magnetic order, or give one to a crystal that really has none.", "With a U, an order of the d orbitals can distort a crystal far more than it really does."], "caution": "Some of these results are doubtful; see the notes after them.", "structure": {"cell": {"a": 7.451, "c": 17.148}, "sites": [["K", "6c", 0, 0, 0.3725], ["Na", "3a", 0, 0, 0], ["V", "9d", 0.5, 0, 0.5], ["F", "18f", 0.0071, 0.5027, 0.3902], ["F", "18f", 0.0734, 0.5412, 0.8298]], "relaxed_in": "r²SCAN+U (U = 1 eV on V)", "starting_structure": "a calculated one from the Alexandria database"}, "values": {"electron_mass_mₑ": 42, "electron_masses_by_direction_mₑ": {"in the ab plane": 30, "along c": "over 50"}, "electron_density_of_states_mass_mₑ": 15, "effective_density_of_conduction_states_at_300_K_per_cm3": 1.5e+21, "conduction_bottom_at": "zone-boundary point k = (0, 0, 1.5)", "distance_to_the_next_conduction_band_of_its_spin_eV": 0.01, "distance_to_the_conduction_bottom_of_the_other_spin_eV": 1.22, "hole_mass_mₑ": "over 50", "hole_masses_by_direction_mₑ": {"in the ab plane": "over 50", "along c": "over 50"}, "hole_density_of_states_mass_mₑ": 26, "effective_density_of_valence_states_at_300_K_per_cm3": 3.2e+21, "valence_top_at": "Γ", "distance_to_the_next_valence_band_of_its_spin_eV": 0.0, "distance_to_the_valence_top_of_the_other_spin_eV": "over 3"}, "ground_state": {"method": "r²SCAN+U", "program": "dft", "energy_above_hull_meV_per_atom": 32, "magnetic_order": "ferromagnetic", "kind_of_order_is_decided_in_this_method": false}, "notes_on_the_results": {"notes": ["Electrons, whose edge lies at the zone-boundary point k = (0, 0, 1.5): 29.6 mₑ in the ab plane and 240 along c, with a harmonic mean of 41.8. Their density-of-states mass, that of one band with both spins which would hold as many carriers as all their valleys do, is 15.2 mₑ. At the edge's own wavevector, the next band of its spin lies 0.19 eV higher. Among the states within 0.1 eV of the edge, that vertical distance falls to about 0.01 eV. The other spin's edge lies about 1.22 eV higher.", "Holes, whose edge lies at Γ: 110 mₑ in the ab plane and 580 along c, with a harmonic mean of 150. Their density-of-states mass, that of one band with both spins which would hold as many carriers as all their valleys do, is 25.6 mₑ. At the edge's own wavevector, the next band of its spin lies 0.07 eV lower. Among the states within 0.1 eV of the edge, that vertical distance falls to zero. The other spin's edge lies about 3.34 eV lower.", "HSE06 puts the valence top at zone-boundary point k = (0, 0, 1.5), so the holes' masses may differ from these.", "The gap of these bands, 1.74 eV, is well under HSE06's, 3.23, but HSE06 can overstate the gaps of such compounds, so either may be the nearer.", "The remaining notes are on the crystal's structure and ground state.", "The crystal's structure is within 0.1 Å of space group R-3m.", "The crystal's relaxation began in space group R-3m with 18 atoms in the primitive cell, and didn't keep that symmetry.", "The magnetic order is undecided, since the lowest states are too close to rank with confidence."], "on_the_method": {"known_error": "We have no test on magnets or on bands as narrow as its electrons' and holes', whose masses depend strongly on the functional and the U, and whose real carriers often hop as small polarons."}}, "run_times": {"this_property": ["r²SCAN+U single point with band energies, 4 runs (18 atoms, 256 k-points, spin-polarised): from 28 s (bands at 40 k-points) to 92 s (bands at 320 k-points) on 16 vCPUs (Intel Xeon), summing to 3.8 min.", "BoltzTraP2, band interpolation and Boltzmann transport (18 atoms, 8 bands, 133 irreducible k-points): 6 s on 4 vCPUs (AMD EPYC).", "Together these used 61 vCPU-minutes."]}}